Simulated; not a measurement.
{"formula": "Sr2CaAl2P4", "space_group": "C2/m", "property": "large polarons", "method": {"name": "r²SCAN, by Fröhlich's model and Feynman's solution of it, from the band masses, the Born charges and the vibrations at Γ", "program": "dft", "known_error": "In our tests on six simple semiconductors and halides, the electrons' coupling lay within 20% of the value that follows from measurements in five (listed by Devreese, arXiv:cond-mat/0004497) and was half of it in CuCl (whose measured phonon we took from memory), and holes, edges of d or f bands and compounds of Pb, Bi or Po weren't tested."}, "notes": ["Masses are in electron masses, at the polar phonons' energy from each band edge, and α is the Fröhlich coupling. The model leaves out short-range forces, which can trap a carrier whatever its α.", "Here k is in the reciprocal vectors of the cell that is given."], "caution": "Some of these results are doubtful; see the notes after them.", "structure": {"cell": {"a": 15.344, "b": 3.957, "c": 7.379, "beta": 110.17}, "sites": [["Sr", "4i", 0.1214, 0, 0.5407], ["Ca", "2a", 0, 0, 0], ["Al", "4i", 0.3286, 0, 0.0207], ["P", "4i", 0.2135, 0, 0.1871], ["P", "4i", 0.4729, 0, 0.2561]], "relaxed_in": "r²SCAN", "starting_structure": "a calculated one from the Alexandria database"}, "values": {"electron_frohlich_coupling": 0.839, "electron_polaron_binding_meV": 29, "electron_polaron_mass_m_e": 0.39, "hole_frohlich_coupling": 1.07, "hole_polaron_binding_meV": 37, "hole_polaron_mass_m_e": 0.76, "mean_longitudinal_polar_phonon_meV": 34}, "ground_state": {"method": "r²SCAN", "program": "dft", "energy_above_hull_meV_per_atom": 49, "magnetic_order": "none"}, "notes_on_the_results": {"notes": ["ε∞ is 7.94 and ε₀ is 16.1, and 1/ε∞ − 1/ε₀, as a mean over directions, is 0.0640. The longitudinal polar modes that screen most lie between 17 and 57 meV. One mean stands for them only roughly.", "Electrons, at the zone-boundary point k = (1, 0, 0): the conductivity mass is 0.32, and α uses ⟨√m⟩² = 0.41. Summed over the polar modes, α is 0.84, and with a mean phonon of 34 meV the length √(ħ/2mω) is 16.7 Å. The polaron is bound by 28.6 meV, and its mass is 0.39. With the band's anisotropy, the coupling is taken to add to the polaron's mass as α = 1.09 would in a round band. By direction and band, the masses run from about 0.14 to 1.2 or more, so one mass stands for them only roughly.", "Holes, at a point near k = (1, 0.13, 0): the conductivity mass is 0.61, and α uses ⟨√m⟩² = 0.67. Summed over the polar modes, α is 1.07, and with a mean phonon of 34 meV the length √(ħ/2mω) is 13.0 Å. The polaron is bound by 37.1 meV, and its mass is 0.76. With the band's anisotropy, the coupling is taken to add to the polaron's mass as α = 1.19 would in a round band. By direction and band, the masses run from about 0.35 to 1.1 or more, so one mass stands for them only roughly. Another valley at the zone-boundary point k = (1, 0, −0.5), 0.08 eV further from the gap, is left out.", "With so narrow a calculated gap, ε∞ and a light band's mass can be far off, and the polarons' values with them.", "The remaining notes are on the crystal's structure and ground state.", "At its size, the gap in r²SCAN is typically 20 to 40% too narrow, by our tests, and can be under half the real one."]}, "run_times": {"this_property": ["r²SCAN DFPT Γ-point phonons, permittivity and Born charges with their ground state (9 atoms, 135 k-points, 525-point k-mesh for the density and further k-points of its own for the field's response): 70 s on 16 vCPUs (AMD EPYC).", "r²SCAN single point with band energies, 2 runs (9 atoms, 135 k-points): 5 s (bands at 105 k-points) and 11 s (bands at 393 k-points) on 16 vCPUs.", "r²SCAN single point with band energies, 4 runs (9 atoms, 135 k-points): from 12 s to 16 s (both of those: bands at 5 k-points) on 4 vCPUs (Intel Xeon), summing to 55 s.", "Together these used 27 vCPU-minutes."]}}